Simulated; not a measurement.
{"formula": "UO2", "space_group": "Fm-3m", "property": "the band gap in LAK, TASK, mTASK or HLE17, semilocal stand-ins for a hybrid", "method": {"name": "a meta-GGA made for gaps, starting from the crystal as relaxed in r²SCAN+U (U = 1 eV on uranium)", "program": "VASP 6.6.1", "settings": {"functional": "mTASK"}, "run_in": "mTASK", "in_general": "Each meta-GGA is self-consistent on the ground state's structure and magnetic order, without spin–orbit coupling. Against measured gaps, our mean signed errors for s–p semiconductors and for insulators over 4.5 eV were: TASK +0.1 and −0.5 eV, mTASK +0.4 and +0.5, LAK −0.2 and −2.4, HLE17 −0.3 and −1.7, and r²SCAN −0.6 and −2.5. All were low for oxides with empty d shells, and TASK averaged −0.7 in oxides and fluorides. VASP gives the levels, and our own scripts find the band edges. Any check in GPAW calls Libxc through a wrapper of our own for LAK and HLE17, and makes some of its PAW files afresh.", "caveats": ["In an insulator, potentials of this kind put the f levels of U too near the Fermi level. So a real gap that involves them usually comes out too small, and is often missing where the shell holds electrons."]}, "notes": ["In an insulator, potentials of this kind put the f levels of U too near the Fermi level. So a real gap that involves them usually comes out too small, and is often missing where the shell holds electrons."], "values": {"band_gap_in_mTASK_in_eV": 0.47, "excess_of_the_least_direct_gap_over_the_band_gap_in_mTASK_in_eV": 0.04}, "structure": {"cell": {"a": 5.486}, "sites": [["U", "4a", 0, 0, 0], ["O", "8c", 0.25, 0.25, 0.25]], "relaxed_in": "r²SCAN+U (U = 1 eV on uranium)", "starting_structure": "a measured one from the Crystallography Open Database"}, "notes_on_the_results": {"notes": ["Band gap in mTASK, by VASP, on the structure and in the magnetic order that r²SCAN+U gave: 0.47 eV, indirect. The least direct gap is 0.51 eV. That is in the zone of the magnetic cell, which is twice as large as the crystal's primitive cell and folds its bands. It has no U, but was started by a run in r²SCAN with one, in the ground state's filling of the f orbitals, and kept that filling.", "Band gap in r²SCAN+U itself, by our DFT code in the ground state: 1.21 eV, indirect.", "Moments within atomic spheres in mTASK: U 1.79 μB (r²SCAN+U has 1.70)."]}, "run_times": {"this_calculation": ["VASP, mTASK ground state and band-edge search, including its r²SCAN+U start (6 atoms, 108 k-points, spin-polarised): 5.1 min on 16 vCPUs (AMD EPYC)."]}}